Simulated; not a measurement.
{"formula": "Er2CoGe2", "space_group": "C2/m", "property": "relaxed structure and formation energy", "method": {"name": "r²SCAN", "program": "our DFT code", "known_error": "On magnetic metals in our tests, it missed measured formation enthalpies by 0.08 eV per atom and volumes by 2% on average. Its competing phases and elements may have used one too. Put on one zero, their energies agreed within 0.13 meV per atom in nine of ten, but about one magnetic run in fifty ended in another state."}, "notes": ["A learned potential took the relaxation's first steps, and DFT finished it. No distortion of lower symmetry was looked for, except any that an order of spins or orbitals brings, so the crystal may be unstable against one.", "The hull is built from a list of measured and predicted phases of these elements, in the same method. Most of those were relaxed by a learned potential and then loosely by DFT, which in a few left the potential's cell as it was.", "The states at the Fermi level are averaged over about 0.1 eV.", "A label such as Er1 counts that element's sites, in the structure's order.", "The formation energy is relative to hcp Er (taken without spin, though weak 5d moments would lower it by about 20 meV per atom), ferromagnetic fcc Co (lower in r²SCAN than its usual form) and diamond Ge.", "Our list of phases has no other structure of this formula, so none was compared.", "Er is calculated as trivalent, with its 4f electrons held in the core, so their moment and levels are left out. Its PAW file is pslibrary's, regenerated with an added f projector that was set by agreement with VASP.", "Holding 4f in the core leaves false steps in formation energy from one lanthanide to the next. The energy above the hull mostly cancels these steps. r²SCAN puts the magnetic metals Cr, Fe and Co too low in energy beside many of their compounds, so one that has been made can seem unstable, most of all where that element is among its competing phases. In our tests, the formation energies of CoSb, Co₂P, Zr₂Co, HfCo₂, FeGe, FeSi and Cr₃Si lay about 0.1 to 0.2 eV per atom above measured ones, but those of Pt's alloys with Cr or Fe (CrPt₃, FePt, FePt₃ and Fe₃Pt) lay about as far below. A frozen 4f shell overstates the lanthanides' contraction. In our r²SCAN tests against measured cells, insulators' volumes were typically 2% too large with Pr or Nd and 1 to 2% too small with Dy to Tm, against 0.5% too large with Y, La or Lu."], "caution": "Some of these results are doubtful; see the notes after them.", "values": {"formation_energy_eV_per_atom": -0.778, "energy_above_hull_meV_per_atom": 15, "band_gap_eV": 0.0, "states_at_fermi_level_per_eV_per_atom": 0.5, "unenhanced_sommerfeld_coefficient_mJ_per_K2_per_mol_of_atoms": 1.17, "density_g_per_cm3": 9.39, "volume_Å3_per_atom": 19.06, "magnetic_order_without_4f_moments": "antiferromagnetic", "kind_of_order_is_decided_in_this_method": true, "net_moment_without_4f_moments_μB_per_formula_unit": 0.0, "dimensions_of_bonding": 3, "is_polar": false, "nearest_neighbours_Å": {"Co–Ge": 2.37, "Er–Ge": 2.89}, "neighbours": {"Er1": "7 Ge at 2.91 to 3.16 Å, 4 Co (1 at 2.95, 2 at 3.02 and 1 at 3.16 Å) and 4 Er (1 at 3.43, 1 at 3.47 and 2 at 3.64 Å)", "Er2": "6 Ge at 2.89 to 3.04 Å, 2 Co at 2.97 Å and 6 Er at 3.47 to 3.73 Å", "Co": "4 Ge (2 at 2.37, 1 at 2.45 and 1 at 2.62 Å) and 6 Er at 2.95 to 3.16 Å", "Ge1": "3 Co (2 at 2.37 and 1 at 2.62 Å), 1 Ge at 2.88 Å and 6 Er at 2.89 to 3.16 Å", "Ge2": "1 Co at 2.45 Å, 1 Ge at 2.59 Å (Co–Ge–Ge 110°) and 7 Er at 2.91 to 3.04 Å"}, "shortest_distances_of_other_pairs_Å": {"Co–Co": 3.65}, "lowest_mixture_of_other_formulas": [{"formula": "Er3Co2Ge3", "space_group": "Cmcm", "share_of_atoms": 0.533, "formation_energy_eV_per_atom": -0.749, "structure_is_by_analogy": true}, {"formula": "Er3CoGe3", "space_group": "C2/m", "share_of_atoms": 0.467, "formation_energy_eV_per_atom": -0.842, "structure_is_by_analogy": true}], "energy_above_that_mixture_meV_per_atom": 15}, "structure": {"cell": {"a": 10.3, "b": 4.139, "c": 10.07, "beta": 117.36}, "sites": [["Er", "4i", 0.0081, 0, 0.3334], ["Er", "4i", 0.1896, 0, 0.1158], ["Co", "4i", 0.2745, 0, 0.6589], ["Ge", "4i", 0.3434, 0, 0.4391], ["Ge", "4i", 0.4849, 0, 0.1206]], "relaxed_in": "r²SCAN", "before_relaxation": {"source": "a calculated one from the Materials Project", "space_group": "C2/m", "cell": {"a": 10.273, "b": 4.137, "c": 10.046, "beta": 117.35}, "sites": [["Er", "4i", 0.0075, 0, 0.3338], ["Er", "4i", 0.1893, 0, 0.1167], ["Co", "4i", 0.2737, 0, 0.6582], ["Ge", "4i", 0.342, 0, 0.4391], ["Ge", "4i", 0.4856, 0, 0.1215]]}}, "notes_on_the_results": {"notes": ["The relaxed crystal is itself among the listed phases, one from the Materials Project, and the Materials Project or the COD lists a sample in its space group.", "DFT often gives a metal weak moments, outside its 4f shells, that the real one lacks, so this one's may not be real."]}, "run_times": {"relaxation_and_ground_state": ["The learned potential PET-OMat, first guess at the structure, which DFT may not use (10 atoms): 14 s on 4 vCPUs (AMD EPYC).", "Our DFT code, r²SCAN single point, 14 runs: from 8 s (10 atoms, 200 k-points, light settings) to 2.2 min (20 atoms, 100 k-points, spin-polarised, light settings) on 4 vCPUs, summing to 12 min.", "Our DFT code, r²SCAN single point, 3 runs (20 atoms, spin-polarised): from 4 s (100 k-points, light settings) to 6 s (240 k-points) on one H100 GPU, summing to 14 s.", "Our DFT code, r²SCAN single point, 2 runs (20 atoms, 100 k-points, spin-polarised, light settings): 17 s to 2.1 min each on 16 vCPUs.", "Our DFT code, r²SCAN relaxation, 3 runs (10 atoms, 240 k-points, spin-polarised): from 2.6 min (8 steps) to 3.6 min (6 steps) on 4 vCPUs (Intel Xeon), summing to 9.9 min.", "Our DFT code, r²SCAN relaxation, 2 runs (spin-polarised, 6 steps): 6 s (10 atoms, 240 k-points) and 6 s (20 atoms, 112 k-points) on one H100 GPU.", "Our DFT code, r²SCAN single point with band energies (20 atoms, 240 k-points, bands at 322 k-points, spin-polarised): 1.9 min on 16 vCPUs (AMD EPYC).", "Together these used 2.6 vCPU-hours and 25 s of an H100."]}}